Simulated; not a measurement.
{"formula": "BiCuO2", "space_group": "P2_1/m", "property": "Seebeck coefficient against doping and temperature", "of": {"carriers": "electrons"}, "method": {"name": "Boltzmann equation at a constant relaxation time, on HSE06's bands with spin–orbit coupling, as our own script fitted them to its levels and r²SCAN's", "program": "The DFT code and BoltzTraP2 26.3.1", "known_error": "In our tests on 16 doped crystals with gaps under 1 eV in r²SCAN, it missed 66 measured coefficients by 20 μV/K in the median, and nine in ten by under 70."}, "notes": ["BoltzTraP2 interpolated the bands from 400 k-points that symmetry leaves distinct, and misses further points near the edges by about 3 meV.", "Each mass is that of one parabolic band with as many electrons and the same conductivity or Seebeck coefficient.", "The values without an axis are for grains of all orientations side by side. In so low a symmetry the axes are the conductivity's principal ones, which are found anew at each doping and temperature.", "While one sign of carrier conducts, the coefficient depends on how the relaxation time changes with energy, and not on its length. The second set of values has scattering in proportion to the density of states, which in doped crystals missed measurements by more, nearly always falling short, and sometimes had the wrong sign.", "Doping only moves the Fermi level in the static crystal's bands, which is crude at 10²¹ per cm³. Phonon drag and polarons are left out, and whether the crystal can be so doped or so heated isn't calculated.", "The remaining notes are on the crystal's structure and ground state.", "r²SCAN binds monovalent Cu in oxides too weakly against divalent Cu and the metal, by about 0.1 eV for each Cu atom in our test against measurement. So it makes Cu₂O unstable against CuO and Cu, though the real one is stable.", "r²SCAN+rVV10 puts Cu's and Ag's filled d levels too high, so such a compound's gap is typically 0.8 to 1.5 eV too narrow, and can close."], "caution": "Some of these results are doubtful; see the notes after them.", "values": {"net_doping_per_cm3": [1e+18, 1e+19, 1e+20, 1e+21], "seebeck_coefficient_microvolt_per_K": {"300 K": [-405, -214, -69, null], "600 K": [-496, -300, -127, null], "900 K": [-555, -359, -178, -86]}, "seebeck_coefficient_with_scattering_by_density_of_states_microvolt_per_K": {"300 K": [-356, -170, -41, null], "600 K": [-444, -249, -82, null], "900 K": [-494, -297, -116, -6]}, "seebeck_coefficient_by_axis_microvolt_per_K": {"best conducting": {"300 K": [-405, -214, -70, null], "600 K": [-496, -301, -128, null], "900 K": [-556, -360, -179, -90]}, "second": {"300 K": [-407, -216, -71, null], "600 K": [-499, -304, -131, null], "900 K": [-560, -364, -184, -89]}, "third": {"300 K": [-402, -211, -66, null], "600 K": [-490, -294, -120, null], "900 K": [-546, -349, -167, -67]}}, "conductivity_over_relaxation_time_1e18_per_ohm_m_s": {"300 K": [0.057, 0.56, 5.3, null], "600 K": [0.054, 0.54, 5.1, null], "900 K": [0.051, 0.51, 4.9, 39]}, "conductivity_over_relaxation_time_by_axis_1e18_per_ohm_m_s": {"best conducting": {"300 K": [0.078, 0.78, 7.3, null], "600 K": [0.075, 0.75, 7.1, null], "900 K": [0.071, 0.71, 6.8, 55]}, "second": {"300 K": [0.051, 0.51, 4.9, null], "600 K": [0.05, 0.5, 4.8, null], "900 K": [0.048, 0.48, 4.7, 40]}, "third": {"300 K": [0.041, 0.41, 3.6, null], "600 K": [0.038, 0.38, 3.4, null], "900 K": [0.035, 0.34, 3.2, 20]}}, "undoped_seebeck_coefficient_microvolt_per_K": {"900 K": -623}, "undoped_seebeck_coefficient_with_scattering_by_density_of_states_microvolt_per_K": {"900 K": -967}, "undoped_seebeck_coefficient_by_axis_microvolt_per_K": {"best conducting": {"900 K": -827}, "second": {"900 K": -377}, "third": {"900 K": -637}}, "undoped_conductivity_over_relaxation_time_1e18_per_ohm_m_s": {"900 K": 0.0002}, "undoped_conductivity_over_relaxation_time_by_axis_1e18_per_ohm_m_s": {"best conducting": {"900 K": 0.00025}, "second": {"900 K": 0.00021}, "third": {"900 K": 0.00013}}, "undoped_carriers_of_each_sign_per_cm3": {"900 K": 3200000000000000.0}, "fermi_level_above_the_conduction_band_bottom_eV": {"300 K": [-0.06, 0.01, 0.15, null], "600 K": [-0.17, -0.04, 0.13, null], "900 K": [-0.31, -0.12, 0.1, 0.49]}, "conductivity_mass_in_electron_masses": {"300 K": [0.5, 0.5, 0.53, null], "600 K": [0.52, 0.52, 0.55, null], "900 K": [0.55, 0.55, 0.58, 0.73]}, "seebeck_mass_in_electron_masses": {"300 K": [0.5, 0.5, 0.51, null], "600 K": [0.51, 0.51, 0.52, null], "900 K": [0.54, 0.54, 0.57, 1.0]}, "highest_power_factor_over_relaxation_time_1e10_W_per_m_K2_s": {"300 K": 4.3, "600 K": 15, "900 K": 28}, "doping_at_that_power_factor_per_cm3": {"300 K": 9e+20, "600 K": 9e+20, "900 K": 1e+21}, "seebeck_coefficient_at_that_power_factor_microvolt_per_K": {"300 K": -35, "600 K": -63, "900 K": -86}, "with_a_coefficient_of_at_least_100_microvolt_per_K": {"highest_power_factor_over_relaxation_time_1e10_W_per_m_K2_s": {"300 K": 3.0, "600 K": 8.3, "900 K": 23}, "doping_at_that_power_factor_per_cm3": {"300 K": 3e+19, "600 K": 1e+20, "900 K": 5e+20}, "seebeck_coefficient_at_that_power_factor_microvolt_per_K": {"300 K": -136, "600 K": -130, "900 K": -101}}, "gap_of_these_bands_eV": 1.75}, "structure": {"cell": {"a": 6.019, "b": 3.559, "c": 6.624, "beta": 117.71}, "sites": [["Bi", "2e", 0.0864, 0.25, 0.2723], ["Cu", "2e", 0.4667, 0.25, 0.8393], ["O", "2e", 0.1248, 0.25, 0.6964], ["O", "2e", 0.7994, 0.25, 0.9205]], "relaxed_in": "r²SCAN+rVV10", "starting_structure": "a calculated one from the Materials Project"}, "ground_state": {"method": "r²SCAN+rVV10", "program": "dft", "energy_above_hull_meV_per_atom": 63, "magnetic_order": "none"}, "notes_on_the_results": {"notes": ["The bands are r²SCAN's, corrected by a fit to HSE06's own levels at 59 k-points. Near the edges the fit misses a point that is left out of it by about 7 meV, on average.", "The bands have a gap of 1.75 eV, against a gap of 0.95 eV in r²SCAN with spin–orbit coupling.", "Within 0.3 eV of their bottom, the conduction bands have minima at the zone-boundary point k = (0.5, 0, 0) (one valley). Here k is in the reciprocal axes of the conventional cell. Valleys with a barrier of under 15 meV between them count as one.", "The undoped values hang on the gap, and the coefficient above all on the assumption that electrons and holes have the same relaxation time. At 900 K they hold only for a perfect crystal, since a real one's defects can outnumber so few carriers. At 900 K the coefficient can be tens of μV/K off, since the sums count no state over 18 kT from the Fermi level. At 300 and 600 K the gap is too wide for the sums to give them.", "A null Seebeck coefficient at one doping is where the Fermi level would lie over 0.5 eV beyond the gap, which wasn't calculated.", "The highest power factor is sought among the dopings of 10¹⁷ to 10²¹ per cm³ that give the coefficient the carriers' own sign, and leave the Fermi level within 0.5 eV of the gap. At 300, 600 and 900 K it is still rising at one of those limits. At 300, 600 and 900 K its coefficient is under 100 μV/K in size, so the carriers' own conduction of heat would leave a poor thermoelectric.", "The remaining notes are on the crystal's structure and ground state.", "Learned potentials relaxed some other structures of this formula and put them higher, and DFT didn't calculate them, so one may still be lower."]}, "run_times": {"this_property": ["r²SCAN single point, 2 runs (8 atoms): 7 s (80 k-points) and 12 s (288 k-points) on 4 vCPUs (AMD EPYC).", "r²SCAN single point with band energies, 3 runs (8 atoms, 80 k-points): from 9 s (bands at 42 k-points) to 17 s (bands at 153 k-points) on 4 vCPUs (AMD EPYC), summing to 35 s.", "r²SCAN+SOC single point with band energies, 6 runs (8 atoms, 80 k-points): from 9 s (bands at 15 k-points) to 21 s (bands at 154 k-points) on 16 vCPUs (AMD EPYC), summing to 85 s.", "r²SCAN+SOC single point with band energies (8 atoms, 80 k-points, bands at 5 k-points): 17 s on 4 vCPUs (AMD EPYC).", "Gaussian-process model of a hybrid's correction to the bands, 4 runs: 2 s each on 4 vCPUs (AMD EPYC), summing to 8 s.", "HSE06+SOC single point with band energies, 3 runs (8 atoms, 45 k-points, light settings): from 46 s to 49 s (both of those: bands at 13 k-points) on 16 vCPUs (AMD EPYC), summing to 2.4 min.", "BoltzTraP2, band interpolation and Boltzmann transport (8 atoms, 8 bands, 400 irreducible k-points): 6 s on 4 vCPUs (AMD EPYC).", "BoltzTraP2, band interpolation and search for valleys (8 atoms, 8 bands, 400 irreducible k-points): 5 s on 4 vCPUs (AMD EPYC).", "Together these used 67 vCPU-minutes."]}}